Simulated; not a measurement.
{"formula": "Au2InGa", "space_group": "P2_1/m", "property": "plasma frequency and Fermi velocity", "method": {"name": "r²SCAN", "program": "The DFT code and BoltzTraP2 26.3.1", "known_error": "In our tests on 28 metals, its plasma frequencies missed the measured ones by 13% in the median and were mostly too high, most of all in the magnets Fe and FeSn, at 1.7 and 2.6 times the measured."}, "notes": ["BoltzTraP2 interpolated the bands from 2616 irreducible k-points. The sums over the Fermi surface are at 300 K, without spin–orbit coupling. The plasma frequency is Drude's, unscreened. All electrons are taken to have one mean free path λ, which isn't calculated. Correlations that make electrons heavier are left out."], "structure": {"cell": {"a": 5.767, "b": 3.894, "c": 7.407, "beta": 109.3}, "sites": [["Au", "2e", 0.186, 0.25, 0.0093], ["Au", "2e", 0.197, 0.25, 0.5809], ["In", "2e", 0.7199, 0.25, 0.6775], ["Ga", "2e", 0.6594, 0.25, 0.1669]], "relaxed_in": "r²SCAN", "starting_structure": "a calculated one from the Alexandria database"}, "values": {"plasma_frequency_eV": 6.82, "rms_fermi_velocity_1e5_m_per_s": 11.2, "resistivity_times_mean_free_path_1e-16_ohm_m2": 12.4, "lowest_plasma_frequency_eV": 6.0, "highest_plasma_frequency_eV": 7.62, "resistivity_times_mean_free_path_along_best_axis_1e-16_ohm_m2": 10.4, "resistivity_times_mean_free_path_along_worst_axis_1e-16_ohm_m2": 15.3}, "ground_state": {"method": "r²SCAN", "program": "dft", "energy_above_hull_meV_per_atom": 18, "magnetic_order": "none"}, "notes_on_the_results": {"notes": ["The plasma frequency is 7.62 eV along b, 6.75 at 2° from c and 6.00 at 2° from the normal to the bc plane, with a root mean square of 6.82. On their own k-mesh, these sums have 0.28 states per eV and atom at the Fermi level.", "The resistivity times λ is 10.4 × 10⁻¹⁶ Ω m² along b, 12.4 at 3° from c and 15.3 at 3° from the normal to the bc plane, with a harmonic mean of 12.4."]}, "run_times": {"this_property": ["r²SCAN single point with band energies, 8 runs (8 atoms, 280 k-points): from 10 s (bands at 143 k-points) to 41 s (bands at 1,308 k-points) on 16 vCPUs (AMD EPYC), summing to 2.7 min.", "BoltzTraP2, band interpolation and Boltzmann transport, 4 runs (8 atoms, 6 bands): from 11 s (143 irreducible k-points) to 41 s (2,616 irreducible k-points) on 4 vCPUs (Intel Xeon), summing to 80 s.", "Together these used 49 vCPU-minutes."]}}